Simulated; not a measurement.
{"formula": "EuRh2P2", "space_group": "I4/mmm", "property": "magnetic ground state among collinear orders", "method": {"name": "r²SCAN", "program": "dft", "known_error": "On compounds whose moments are Eu's in our tests, it told rightly whether a magnet has a net moment or is an antiferromagnet in 40 of 65, gave a net moment to 25 of the 51 antiferromagnets, and gave moments to all 6 that have no magnetic order. Its competing phases and elements may have used one too. Put on one zero, their energies agreed within 0.13 meV per atom in nine of ten, but about one magnetic run in fifty ended in another state."}, "notes": ["The moments are spins alone, and a site's is that within a sphere whose radius is about 0.4 of its atom's shortest bond.", "A real form can lie above another if it is made at high pressure or temperature. DFT can also misrank two forms, as r²SCAN puts rutile above anatase, and hcp Co above bcc.", "r²SCAN can make the volume of a compound of divalent Eu 5% too small.", "r²SCAN puts europium's filled 4f states too high, which often closes a gap.", "r²SCAN can choose the wrong magnetic order in a metal."], "caution": "Some of these results are doubtful; see the notes after them.", "structure": {"cell": {"a": 4.014, "c": 9.911}, "sites": [["Eu", "2a", 0, 0, 0], ["Rh", "4d", 0, 0.5, 0.25], ["P", "4e", 0, 0, 0.3846]], "relaxed_in": "r²SCAN", "starting_structure": "a calculated one from the Materials Project"}, "values": {"magnetic_order": "antiferromagnetic", "kind_of_order_is_decided_in_this_method": true, "net_moment_μB_per_formula_unit": 0.0, "site_moments_μB": {"Eu": [6.65, -6.65]}, "list_of_orders": [{"order": "the ground state's order (spins opposed in none of the Eu–Eu pairs at 4.01 Å, none at 5.68 Å and all at 5.71 Å)", "energy_meV_per_magnetic_atom": -12.4}, {"order": "spins opposed in half of the Eu–Eu pairs at 4.01 Å, all at 5.68 Å and half at 5.71 Å", "energy_meV_per_magnetic_atom": -9.2}, {"order": "spins opposed in all of the Eu–Eu pairs at 4.01 Å, none at 5.68 Å and half at 5.71 Å", "energy_meV_per_magnetic_atom": -7.1}, {"order": "parallel spins", "energy_meV_per_magnetic_atom": 0}]}, "measured": ["The measured magnetic order is antiferromagnetic, on a polycrystal, at low temperature (quoted by Schmitz and Müller-Hartmann, arXiv:0804.3905, 2008).", "A real order can be non-collinear, or repeat over a longer distance than any of the few arrangements that are calculated."], "ground_state": {"method": "r²SCAN", "program": "dft", "energy_above_hull_meV_per_atom": 70}, "notes_on_the_results": {"notes": ["By their coarse meshes of k-points, the list's energies can be several meV off.", "The crystal lies 70 meV per atom above another structure of this formula, one built by analogy with a form of EuIr₂P₂, in space group P3_221.", "Spins are parallel out to 5.68 Å, and opposed in all of the Eu–Eu pairs at 5.71 Å and in none at 8.03 Å. The spins form alternating (001) layers, 5.0 Å apart.", "This is the lowest state found from four collinear starts. The list's distances and energies, per Eu, are from rougher runs with fewer k-points, on the structure relaxed from parallel spins. With the full k-points, and relaxed only where that promised a gain, this state lies 9.7 meV per Eu below parallel spins. Relaxing this order promised next to no gain, so its structure is the one to which the parallel start relaxed."]}}